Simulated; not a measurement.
{"material": "amorphous SiO₂/largely crystalline HfO₂ with an oxide layer of 75% Y and 25% Rb", "family": "dipole layers between amorphous silica and largely crystalline hafnia", "design": {"dopant": "Y", "codopant": "Rb", "share": 25}, "added_cations_1e14_per_cm2": {"Rb": 1.81, "Y": 5.44}, "method": "Learned potentials made this structure. NEP89 quenched the two films, and PET-MAD relaxed them, and then, with every mass set to 25 u, melted the middle of the stack at 5000 K, held it at 3200 K for 4.5 ps, cooled it to 1400 K in 9 ps and then to 100 K, and relaxed it. r²SCAN at 500 eV (PAW, Γ point, dipole correction) then relaxed it for up to 12 steps, towards 0.12 eV/Å. Atoms tagged 0 stayed where the potentials put them, and those tagged 2 moved as one body. The undoped stacks' and crystalline oxides' values were calculated beforehand in the DFT code, with the same PAW files. A threshold shift is the vacuum step of a blank, which is the same stack with a layer of HfO₂, less this stack's.", "check_against_measurements": "This method missed its check: for six elements, differences between mean shifts were 0.32 V off, where 0.25 was allowed and predicting no change gives 0.44. That supports a large change's direction, and not its size. The other quantities are unchecked. No measured shift was compared for Rb. Measured with Y alone, in other stacks: −0.14 V for 0.1 nm of its oxide, and −0.22 V for 0.7 nm (Zheng et al., IEEE Transactions on Electron Devices, 2022).", "limits": "There is no silicon channel, gate metal or fixed charge, and the layer was put at the interface by hand. The potentials have no explicit long-range electrostatics. PET-MAD's energies favour large dipoles more than r²SCAN's do, so it probably exaggerates differences between layers. The slab's free faces can set its gap. The melt's height is fixed by an assumed volume for each oxide, which the added thickness mostly repeats.", "note": "This is one small glass. Its step scatters from glass to glass by 0.6 to 1.2 V, depending on the layer, so only the mean of many is a prediction. A state's shares are as the DFT code divides it among the atoms, and another division would give other shares.", "zero_of_the_shifts": "The blank only adds HfO₂ to HfO₂, which should shift nothing, yet its vacuum step lies 0.26 ± 0.05 V from that of the stack with no layer, for an unknown cause. So the zero of these shifts is unsure by about that much, and those from the blank were mostly more negative than the measured ones.", "threshold_shift_of_all_cells_V": {"mean": -1.014, "standard_error": 0.09, "cells": 125, "mean_from_the_stack_with_no_layer": -0.749}, "r2SCAN": {"vacuum_step_hafnia_less_silica_eV": -1.511, "slab_gap_eV": 3.691, "highest_filled_state_shares": {"Si": 0.06, "O": 0.93, "Hf": 0.0, "Y": 0.0, "Rb": 0.01}, "lowest_empty_state_shares": {"Si": 0.0, "O": 0.41, "Hf": 0.58, "Y": 0.0, "Rb": 0.0}, "threshold_shift_V": 0.659, "largest_force_left_eV_per_angstrom": 0.103, "dopants": {"Rb": {"effective_coordination_number": 6.51, "oxygen_bond_angstrom": 3.03, "share_of_its_oxygens_on_Si": 0.5, "share_of_its_oxygens_on_Hf": 0.5}, "Y": {"effective_coordination_number": 5.29, "oxygen_bond_angstrom": 2.262, "share_of_its_oxygens_on_Si": 0.5, "share_of_its_oxygens_on_Hf": 0.57}}, "Si_O_Si_bridges": 41, "oxygens_on_one_Si": 14, "O_O_bonds": 0}, "structure_from_the_learned_potentials": {"cell_angstrom": [10.5, 10.5, 29.0], "elements": "Si O Si O O O O O O Si O O O O Si Si O Si O Si O O O O Si O Si Si O O Si O O Si Si Si O O O Si O Si O O O Si Si Si Si O O O O O O O O O O O Si Si O O Si O O Si O O O O O O O Hf Hf O O Hf O O O Hf O O Hf O Hf O O Hf O Hf O O Hf Hf O O Hf O O Hf O O O O Hf Hf Hf O O O O O Hf O Hf O O O O O O O O Hf Hf O O O Hf Hf Hf O O O O O O Hf Hf O O O O O O O Y Y Y Rb Y O O Y O O Y Rb", "tags": "000101000011010100011110011110011111011001010010000110010001110111100011112121111121212121212111112212112121222211122122222112111221221212221222111111111111111111", "positions_angstrom": [[9.522, 5.212, 6.272], [1.116, 10.161, 7.483], [8.882, 2.516, 6.265], [1.418, 9.859, 11.468], [2.77, 6.05, 5.44], [6.8, 4.618, 12.33], [8.828, 3.955, 5.488], [6.67, 3.954, 8.838], [2.35, 8.626, 5.558], [1.227, 9.735, 5.893], [5.425, 7.892, 12.509], [9.231, 5.755, 13.028], [7.623, 1.512, 5.998], [4.599, 8.174, 10.011], [9.323, 7.994, 6.212], [3.371, 4.397, 9.008], [2.025, 3.406, 5.177], [4.542, 7.228, 8.723], [2.175, 1.933, 7.228], [2.722, 0.201, 10.926], [7.308, 10.401, 10.643], [0.774, 1.82, 9.419], [2.554, 1.766, 11.305], [5.944, 7.46, 7.904], [6.15, 8.318, 6.524], [3.986, 10.03, 11.677], [9.409, 7.277, 13.555], [9.938, 8.189, 9.273], [2.801, 0.188, 9.311], [8.635, 5.38, 7.64], [1.447, 2.0, 5.771], [6.521, 9.914, 13.913], [6.055, 2.463, 10.872], [6.535, 8.346, 13.682], [5.836, 3.272, 12.3], [1.349, 2.796, 10.6], [1.71, 0.561, 5.05], [4.231, 3.066, 9.194], [2.768, 7.698, 11.866], [3.375, 7.465, 6.008], [9.518, 6.581, 5.43], [6.102, 4.261, 16.875], [7.717, 8.217, 6.104], [4.247, 5.737, 9.352], [3.365, 7.484, 7.633], [2.111, 4.739, 6.153], [1.244, 8.239, 11.614], [8.258, 4.146, 8.615], [6.875, 0.624, 7.164], [3.033, 4.495, 7.449], [9.944, 7.774, 7.718], [7.284, 4.926, 15.938], [0.588, 3.107, 11.956], [5.924, 9.937, 6.616], [8.842, 2.826, 7.863], [9.88, 9.789, 9.602], [4.935, 7.755, 5.553], [0.576, 4.932, 6.652], [10.242, 9.147, 5.524], [0.58, 7.562, 10.259], [8.211, 9.838, 9.543], [5.781, 2.671, 9.294], [5.98, 1.523, 8.157], [6.335, 7.474, 15.006], [4.234, 8.416, 11.565], [8.851, 4.581, 10.041], [8.014, 7.95, 12.927], [1.67, 0.915, 8.38], [10.326, 1.927, 5.893], [8.086, 10.448, 8.009], [2.063, 4.124, 9.952], [8.35, 7.982, 9.744], [2.619, 4.666, 17.246], [8.503, 2.059, 15.301], [1.511, 4.732, 23.946], [0.702, 4.066, 17.024], [8.516, 6.177, 22.416], [4.641, 9.701, 16.556], [7.401, 7.032, 17.84], [10.254, 7.141, 19.707], [5.706, 8.81, 19.026], [4.163, 1.86, 17.859], [6.759, 2.342, 21.94], [10.027, 10.323, 19.474], [1.504, 2.289, 23.883], [9.728, 0.26, 17.615], [3.26, 3.585, 23.522], [9.703, 3.064, 18.028], [6.761, 3.592, 23.526], [1.122, 1.078, 20.238], [5.014, 9.983, 23.942], [2.728, 2.098, 19.381], [10.258, 7.584, 21.925], [2.888, 8.489, 19.86], [8.769, 1.23, 20.183], [4.303, 3.621, 12.608], [8.425, 1.712, 17.165], [3.288, 2.857, 16.334], [6.764, 10.312, 22.129], [8.517, 9.989, 23.94], [6.302, 2.978, 19.959], [3.264, 5.056, 22.13], [3.378, 7.505, 18.311], [5.136, 0.102, 18.295], [10.261, 10.311, 22.118], [1.634, 6.522, 20.304], [3.259, 2.334, 21.934], [6.726, 0.701, 17.154], [5.014, 0.926, 22.42], [10.264, 8.838, 23.508], [1.512, 0.923, 22.407], [10.253, 2.338, 21.928], [8.555, 6.29, 20.356], [1.416, 3.744, 19.632], [8.18, 3.794, 20.279], [8.512, 2.296, 23.892], [5.014, 6.174, 22.419], [9.448, 7.522, 15.142], [3.265, 8.837, 23.512], [6.774, 7.59, 21.934], [3.268, 7.583, 21.93], [3.266, 10.308, 22.122], [5.008, 4.735, 23.95], [3.502, 1.563, 14.781], [3.255, 10.352, 19.26], [1.514, 7.541, 23.878], [5.499, 1.14, 20.153], [9.93, 3.076, 20.041], [8.777, 6.274, 16.546], [8.524, 7.546, 23.89], [6.763, 5.062, 22.136], [8.846, 8.717, 19.673], [8.512, 0.93, 22.414], [1.513, 6.169, 22.412], [6.908, 7.43, 19.797], [5.007, 2.292, 23.896], [10.259, 6.083, 17.949], [5.019, 7.542, 23.888], [8.513, 4.74, 23.947], [10.263, 5.056, 22.126], [4.405, 3.571, 19.829], [6.769, 8.839, 23.518], [10.259, 3.586, 23.518], [1.515, 9.983, 23.933], [0.218, 7.986, 12.852], [1.603, 3.448, 15.246], [6.863, 3.264, 17.968], [5.253, 3.311, 15.873], [1.736, 2.177, 17.563], [0.967, 8.834, 19.382], [5.7, 0.986, 15.064], [7.926, 6.047, 11.219], [3.397, 5.375, 19.159], [1.75, 9.909, 16.386], [8.224, 3.921, 14.162], [6.574, 2.403, 13.473], [5.196, 5.398, 17.543], [2.451, 2.9, 13.311], [9.797, 4.736, 15.715], [5.225, 6.365, 20.297], [5.326, 7.619, 16.942], [8.862, 0.544, 12.657]]}, "structure_after_r2SCAN": {"cell_angstrom": [10.5, 10.5, 29.0], "elements": "Si O Si O O O O O O Si O O O O Si Si O Si O Si O O O O Si O Si Si O O Si O O Si Si Si O O O Si O Si O O O Si Si Si Si O O O O O O O O O O O Si Si O O Si O O Si O O O O O O O Hf Hf O O Hf O O O Hf O O Hf O Hf O O Hf O Hf O O Hf Hf O O Hf O O Hf O O O O Hf Hf Hf O O O O O Hf O Hf O O O O O O O O Hf Hf O O O Hf Hf Hf O O O O O O Hf Hf O O O O O O O Y Y Y Rb Y O O Y O O Y Rb", "tags": "000101000011010100011110011110011111011001010010000110010001110111100011112121111121212121212111112212112121222211122122222112111221221212221222111111111111111111", "positions_angstrom": [[9.522, 5.212, 6.272], [1.116, 10.161, 7.483], [8.882, 2.516, 6.265], [1.486, 9.966, 11.403], [2.77, 6.05, 5.44], [6.931, 4.73, 12.264], [8.828, 3.955, 5.488], [6.67, 3.954, 8.838], [2.35, 8.626, 5.558], [1.227, 9.735, 5.893], [5.503, 8.004, 12.427], [9.352, 5.932, 12.949], [7.623, 1.512, 5.998], [4.596, 8.229, 9.961], [9.323, 7.994, 6.212], [3.388, 4.402, 9.004], [2.025, 3.406, 5.177], [4.542, 7.228, 8.723], [2.175, 1.933, 7.228], [2.799, 0.294, 10.88], [7.308, 10.406, 10.646], [0.794, 1.83, 9.428], [2.619, 1.85, 11.272], [5.944, 7.46, 7.904], [6.15, 8.318, 6.524], [4.06, 10.122, 11.624], [9.483, 7.457, 13.475], [9.988, 8.27, 9.246], [2.858, 0.24, 9.269], [8.635, 5.38, 7.64], [1.447, 2.0, 5.771], [6.61, 10.074, 13.785], [6.139, 2.492, 10.869], [6.615, 8.505, 13.567], [6.003, 3.366, 12.268], [1.364, 2.828, 10.594], [1.71, 0.561, 5.05], [4.248, 3.074, 9.212], [2.826, 7.799, 11.851], [3.375, 7.465, 6.008], [9.518, 6.581, 5.43], [6.4, 4.504, 16.778], [7.717, 8.217, 6.104], [4.26, 5.746, 9.356], [3.365, 7.484, 7.633], [2.111, 4.739, 6.153], [1.318, 8.353, 11.555], [8.258, 4.146, 8.615], [6.875, 0.624, 7.164], [3.033, 4.495, 7.449], [9.944, 7.774, 7.718], [7.58, 5.173, 15.854], [0.626, 3.141, 11.963], [5.924, 9.937, 6.616], [8.842, 2.826, 7.863], [9.897, 9.861, 9.589], [4.935, 7.755, 5.553], [0.576, 4.932, 6.652], [10.242, 9.147, 5.524], [0.653, 7.656, 10.21], [8.218, 9.858, 9.548], [5.797, 2.668, 9.301], [5.98, 1.523, 8.157], [6.398, 7.648, 14.893], [4.291, 8.508, 11.516], [8.876, 4.586, 10.026], [8.09, 8.092, 12.837], [1.67, 0.915, 8.38], [10.326, 1.927, 5.893], [8.086, 10.448, 8.009], [2.073, 4.156, 9.942], [8.399, 8.045, 9.722], [2.94, 4.967, 17.132], [8.914, 2.294, 15.18], [1.864, 5.077, 23.841], [1.016, 4.361, 16.927], [8.869, 6.522, 22.311], [4.944, 9.985, 16.488], [7.673, 7.295, 17.75], [10.603, 7.472, 19.608], [6.025, 9.123, 18.956], [4.484, 2.145, 17.736], [7.112, 2.686, 21.835], [10.364, 10.636, 19.369], [1.857, 2.633, 23.778], [10.042, 0.531, 17.51], [3.612, 3.929, 23.417], [10.023, 3.338, 17.918], [7.114, 3.936, 23.422], [1.454, 1.413, 20.127], [5.367, 10.327, 23.838], [3.067, 2.397, 19.26], [10.611, 7.929, 21.82], [3.235, 8.796, 19.763], [9.118, 1.539, 20.094], [4.473, 3.728, 12.567], [8.75, 1.981, 17.036], [3.598, 3.169, 16.221], [7.117, 10.656, 22.024], [8.87, 10.334, 23.836], [6.644, 3.315, 19.857], [3.617, 5.4, 22.026], [3.693, 7.803, 18.211], [5.478, 0.408, 18.212], [10.613, 10.655, 22.014], [1.979, 6.854, 20.203], [3.612, 2.679, 21.83], [7.045, 0.977, 17.02], [5.367, 1.27, 22.316], [10.617, 9.182, 23.404], [1.864, 1.267, 22.303], [10.606, 2.683, 21.824], [8.91, 6.623, 20.255], [1.755, 4.062, 19.502], [8.532, 4.116, 20.148], [8.865, 2.641, 23.787], [5.367, 6.518, 22.314], [9.544, 7.75, 15.052], [3.618, 9.181, 23.408], [7.127, 7.934, 21.829], [3.62, 7.927, 21.825], [3.619, 10.652, 22.017], [5.361, 5.079, 23.846], [3.718, 1.8, 14.716], [3.596, 10.658, 19.167], [1.866, 7.886, 23.773], [5.866, 1.47, 20.036], [10.278, 3.385, 19.925], [9.068, 6.49, 16.497], [8.876, 7.89, 23.786], [7.116, 5.406, 22.032], [9.183, 9.035, 19.563], [8.865, 1.274, 22.309], [1.866, 6.513, 22.307], [7.253, 7.748, 19.696], [5.36, 2.636, 23.791], [10.586, 6.38, 17.868], [5.372, 7.886, 23.784], [8.866, 5.084, 23.842], [10.616, 5.4, 22.022], [4.726, 3.858, 19.713], [7.122, 9.184, 23.414], [10.612, 3.93, 23.413], [1.868, 10.327, 23.828], [0.29, 8.156, 12.785], [1.894, 3.754, 15.15], [7.191, 3.517, 17.86], [5.567, 3.558, 15.762], [2.061, 2.483, 17.454], [1.314, 9.163, 19.278], [5.884, 1.137, 15.003], [8.021, 6.141, 11.153], [3.712, 5.666, 19.064], [2.105, 10.192, 16.292], [8.452, 4.104, 14.074], [6.802, 2.542, 13.428], [5.504, 5.633, 17.469], [2.599, 3.07, 13.244], [10.083, 4.996, 15.634], [5.564, 6.678, 20.192], [5.597, 7.876, 16.876], [8.961, 0.718, 12.536]]}, "run_times": ["melt and quench of 2 cells with the learned potential PET-MAD, 64 runs (162 atoms): 2,376 to 4,956 s each on 4 vCPUs (AMD EPYC, Intel Xeon).", "r²SCAN relaxation, 126 runs (162 atoms): 130 to 880 s each on 16 vCPUs (AMD EPYC, Intel Xeon).", "HSE06 single point, 4 runs (162 atoms): 788 to 1,684 s each on 16 vCPUs (Intel Xeon)."]}